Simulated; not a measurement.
{"formula": "Ba2Ni(BO3)2", "space_group": "R-3m", "property": "altermagnetism and spin splitting", "method": {"name": "r²SCAN+U (U = 2.4 eV on Ni)", "program": "dft", "known_error": "Its classing of a given order agreed with a second analysis for all 137 antiferromagnets in our tests, so it is as sure as the calculated order and structure."}, "notes": ["These values belong to the calculated collinear order, which may well not be the real one, and another order would have others.", "The remaining notes are on the crystal's structure and ground state.", "In our tests on oxides of divalent Mn or Ni, the gap in r²SCAN with a U was mostly too narrow, by up to 1.8 eV.", "r²SCAN+U can choose the wrong magnetic order, or give one to a crystal that really has none."], "structure": {"cell": {"a": 5.343, "c": 16.49}, "sites": [["Ba", "6c", 0, 0, 0.2239], ["Ni", "3a", 0, 0, 0], ["B", "6c", 0, 0, 0.4096], ["O", "18h", 0.1498, 0.8502, 0.5901]], "relaxed_in": "r²SCAN+U (U = 2.4 eV on Ni)", "starting_structure": "a calculated one from the Open Quantum Materials Database"}, "values": {"is_altermagnet": false, "largest_spin_moment_within_a_sphere_μB": 1.75}, "ground_state": {"method": "r²SCAN+U", "program": "dft", "energy_above_hull_meV_per_atom": 5, "magnetic_order": "antiferromagnetic"}, "notes_on_the_results": {"notes": ["In the calculated order, spins are opposed in 2/3 of the Ni–Ni pairs at 5.34 Å and in 2/3 at 6.30 Å. The real crystal's pattern can be another.", "It isn't an altermagnet, since a translation takes one spin's atoms to the other's, which makes the two spins' bands the same at every k-point. None of the orders that were searched is one."]}}